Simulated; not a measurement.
{"formula": "BiO2", "space_group": "I4_1/amd", "property": "plasma frequency and Fermi velocity", "method": {"name": "r²SCAN", "program": "The DFT code and BoltzTraP2 26.3.1", "known_error": "In our tests on 28 metals, its plasma frequencies missed the measured ones by 13% in the median and were mostly too high, most of all in the magnets Fe and FeSn, at 1.7 and 2.6 times the measured."}, "notes": ["BoltzTraP2 interpolated the bands from 180 irreducible k-points. The sums over the Fermi surface are at 300 K, without spin–orbit coupling. The plasma frequency is Drude's, unscreened. All electrons are taken to have one mean free path λ, which isn't calculated. Correlations that make electrons heavier are left out."], "caution": "The crystal's structure or ground state is in some doubt; see the notes after the results.", "structure": {"origin_choice": 2, "cell": {"a": 4.241, "c": 11.665}, "sites": [["Bi", "4a", 0, 0.75, 0.125], ["O", "8e", 0, 0.25, 0.0699]], "relaxed_in": "r²SCAN", "starting_structure": "a calculated one from the Alexandria database"}, "values": {"plasma_frequency_eV": 3.09, "rms_fermi_velocity_1e5_m_per_s": 5.36, "resistivity_times_mean_free_path_1e-16_ohm_m2": 29.2, "lowest_plasma_frequency_eV": 2.18, "highest_plasma_frequency_eV": 3.45, "resistivity_times_mean_free_path_along_best_axis_1e-16_ohm_m2": 26.5, "resistivity_times_mean_free_path_along_worst_axis_1e-16_ohm_m2": 36.5}, "ground_state": {"method": "r²SCAN", "program": "dft", "energy_above_hull_meV_per_atom": 124, "magnetic_order": "none"}, "notes_on_the_results": {"notes": ["The plasma frequency is 3.45 eV in the ab plane and 2.18 along c, with a root mean square of 3.09. On their own k-mesh, these sums have 0.22 states per eV and atom at the Fermi level.", "The resistivity times λ is 26.5 × 10⁻¹⁶ Ω m² in the ab plane and 36.5 along c, with a harmonic mean of 29.2.", "The remaining notes are on the crystal's structure and ground state.", "The crystal lies 124 meV per atom above another structure of this formula, a measured one (COD 9009765) in space group C2/c.", "By the formula's charges, its Bi has a partly filled s shell, so in the real crystal those ions may split into two valences and open a gap. In our tests BaBiO₃, SrBiO₃ and BiO₂ were metals with one Bi site, but had gaps in lower forms with two."]}, "run_times": {"this_property": ["r²SCAN single point with band energies, 3 runs (6 atoms, 512 k-points): from 8 s (bands at 87 k-points) to 21 s (bands at 320 k-points) on 4 vCPUs (AMD EPYC), summing to 42 s.", "BoltzTraP2, band interpolation and Boltzmann transport, 2 runs (6 atoms, 2 bands): 5 s (87 irreducible k-points) and 5 s (180 irreducible k-points) on 4 vCPUs (AMD EPYC).", "Together these used 3.5 vCPU-minutes."]}}